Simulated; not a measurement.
{"material": "V₂Ga₅ on 4H-SiC(000-1)", "family": "contacts to silicon carbide", "design": {"semiconductor": "4H-SiC", "face": "(000-1)", "contact": "V2Ga5"}, "name": "V₂Ga₅ on 4H-SiC(000-1)", "semiconductor": "4H-SiC", "semiconductor_face": "(000-1)", "contact": "V2Ga5", "contact_structure": "relaxed from COD 9008112", "contact_space_group": "P4/mbm", "spin": "none, so any magnetic order is left out", "terminating_element": null, "segregated_element": null, "method": "Periodic cells of alternating semiconductor and contact, each with two interfaces and its own orientation of the contact, which takes the strain. The learned potential PET-MAD chose each cell's endings and arrangement. Our DFT code then relaxed all but the semiconductor's middle in r²SCAN (PAW, 480 eV). A barrier joins r²SCAN's Fermi level to the bulk's HSE06 band edges through the electrostatic potential in that middle, with spin–orbit coupling in the valence edge. It is the named face's, and the interface energy is the mean of that face's and the opposite one's. The interface energy is against the bulk semiconductor and the strained contact, whose strain energy is the learned potential's, at the chemical potentials given, which are in the middle of any range that is left free, and against the pure element for any added atoms. That with no reservoir has each cell at the potentials that favour it least, of those that the two crystals allow. A relaxation has settled once its forces are under 0.12 eV/Å and the next step promises under 0.03 eV, or once they are under 0.35 eV/Å and two steps have gained under 0.03 eV.", "check_against_measurements": {"summary": "This method failed its comparison with measurements on such contacts. Against 8 published barriers of cleanly laid or reacted contacts on bare 6H-SiC, it was 0.39 eV off (root mean square), and 0.18 eV too high on average. Seven more, on oxygen-covered 3C-SiC, were 0.71 eV too low. Over all 15, the difference between two contacts was 0.51 eV off, which is worse than the 0.41 eV of predicting none, and had the right sign in only 12 of 23 pairs that differ by 0.2 eV or more. Most compounds, and interface energies, are unchecked. The calculated gaps are 0.11 to 0.14 eV under the measured ones in Hara's thesis (Kyoto University). So these values are this method's, and aren't known to be a real contact's.", "properties": {}}, "notes": ["on this polar face the barrier is rough, as the potential's slope in the semiconductor's middle is followed in a straight line to the face", "every interface is clean and at 0 K; the search lets the outer 3 to 4 Å of each crystal mix, which for a reactive metal can take up most or all of the contact, as that may be only 11 Å thick", "the search is short and can miss the lowest arrangement, and the barriers have no image lowering or band bending", "the k-mesh is shifted to leave out the zone's centre, so states at a band's very edge aren't sampled; a negative barrier means that the Fermi level lies in the band, and its size is rough", "VASP supplied the band edges' small steps from the k-mesh to the true extrema, and the spin–orbit shift", "the search could add or remove outer atoms, so the element that meets the contact needn't be the one that usually ends this face"], "electron_barrier_eV": 1.89, "hole_barrier_eV": 1.25, "hse06_band_gap_eV": 3.14, "interface_energy_J_per_m2": 1.71, "interface_energy_with_no_reservoir_J_per_m2": 1.81, "values_are": "means over the cells", "cells_without_a_result": 0, "barrier_standard_error_eV": 0.19, "barrier_standard_error_is": "from the 0.27 eV by which such a contact's cells usually scatter", "chemical_potentials_against_the_elements_eV": {"Si": -0.36, "C": -0.36, "V": -0.47, "Ga": -0.19}, "cells": [{"contact_face": "(110)", "contact_strains_percent": [0.3, -2.3], "area_angstrom2": 65.5, "formula": "C72Ga60Si72V24", "electron_barrier_eV": 1.75, "hole_barrier_eV": 1.39, "interface_energy_J_per_m2": 1.69, "rough_electron_barrier_at_the_opposite_face_eV": 1.38, "k_mesh": [6, 2, 1], "largest_force_eV_per_angstrom": 0.141, "relaxation_settled": true, "thickest_mixed_layer_angstrom": 0.0, "contact_atoms": 84, "contact_atoms_over_3.6_angstrom_from_the_semiconductors": 64, "structure_from_the_learned_potential": {"lattice_angstrom": [[4.614, 2.664, 0.0], [-6.152, 10.655, 0.0], [-0.87, 4.698, 41.92]], "species": ["Ga", "Ga", "Ga", "Ga", "V", "V", "V", "V", "Ga", "Ga", "Ga", "Ga", "Ga", "Ga", "Ga", "Ga", "V", "V", "Si", "Si", "Si", "Si", "Si", "Si", "Si", "Si", "C", "C", "C", "C", "C", "C", "C", "C", "Si", "Si", "Si", "Si", "Si", "Si", "Si", "Si", "C", "C", "C", "C", "C", "C", "C", "C", "Si", "Si", "Si", "Si", "Si", "Si", "Si", "Si", "C", "C", "C", "C", "C", "C", "C", "C", "Si", "Si", "Si", "Si", "Si", "Si", "Si", "Si", "C", "C", "C", "C", "C", "C", "C", "C", "Si", "Si", "Si", "Si", "Si", "Si", "Si", "Si", "C", "C", "C", "C", "C", "C", "C", "C", "Si", "Si", "Si", "Si", "Si", "Si", "Si", "Si", "C", "C", "C", "C", "C", "C", "C", "C", "Si", "Si", "Si", "Si", "Si", "Si", "Si", "Si", "C", "C", "C", "C", "C", "C", "C", "C", "Si", "Si", "Si", "Si", "Si", "Si", "Si", "Si", "C", "C", "C", "C", "C", "C", "C", "C", "Si", "Si", "Si", "Si", "Si", "Si", "Si", "Si", "C", "C", "C", "C", "C", "C", "C", "C", "V", "V", "Ga", "Ga", "Ga", "Ga", "Ga", "Ga", "Ga", "Ga", "V", "V", "V", "V", "Ga", "Ga", "Ga", "Ga", "Ga", "Ga", "Ga", "Ga", "Ga", "Ga", "Ga", "Ga", "V", "V", "V", "V", "Ga", "Ga", "Ga", "Ga", "Ga", "Ga", "Ga", "Ga", "V", "V", "Ga", "Ga", "Ga", "Ga", "V", "V", "Ga", "Ga", "Ga", "Ga", "Ga", "Ga", "Ga", "Ga", "V", "V", "V", "V", "Ga", "Ga", "Ga", "Ga", "Ga", "Ga", "Ga", "Ga"], "cartesian_positions_angstrom": [[1.293, 3.423, -14.829], [-0.992, 2.052, -14.827], [-3.952, 7.326, -14.739], [-1.773, 8.883, -14.737], [1.357, 6.005, -14.867], [-4.877, 11.47, -14.864], [-0.976, 4.666, -14.847], [-2.588, 12.78, -14.843], [-0.713, 6.956, -13.431], [-5.092, 9.2, -13.416], [-2.875, 5.465, -13.062], [-2.851, 10.739, -13.044], [-1.671, 3.225, -12.676], [1.964, 2.246, -12.675], [0.482, 4.846, -12.676], [-0.175, 0.647, -12.673], [-2.886, 8.222, -12.45], [-0.454, 9.341, -12.433], [-3.055, 5.331, -10.462], [-3.064, 10.676, -10.459], [-0.036, 10.696, -10.431], [-1.524, 7.942, -10.428], [0.054, 5.286, -10.353], [-0.008, 0.069, -10.349], [-1.524, 2.695, -10.314], [1.572, 2.661, -10.312], [-0.002, 8.881, -9.858], [-3.078, 8.88, -9.853], [-1.51, 6.175, -9.797], [-1.558, 11.589, -9.795], [1.541, 6.243, -9.736], [-4.59, 11.533, -9.732], [3.07, 3.591, -9.701], [0.03, 3.529, -9.701], [-0.007, 8.882, -7.922], [-3.08, 8.875, -7.92], [-1.535, 6.203, -7.891], [-1.549, 11.553, -7.89], [1.537, 6.233, -7.853], [-4.6, 11.536, -7.849], [3.078, 3.566, -7.824], [0.013, 3.548, -7.824], [-1.545, 9.767, -7.298], [-3.08, 7.099, -7.298], [-0.012, 7.117, -7.27], [-4.611, 9.753, -7.269], [-1.534, 4.443, -7.239], [-3.072, 12.435, -7.237], [1.539, 4.457, -7.223], [0.014, 1.771, -7.222], [-3.072, 12.431, -5.344], [0.005, 1.775, -5.334], [-1.539, 9.766, -5.375], [-4.61, 9.76, -5.361], [-0.005, 7.112, -5.362], [-3.079, 7.105, -5.375], [1.538, 4.447, -5.335], [-1.538, 4.446, -5.345], [-1.534, 11.538, -4.729], [1.542, 0.881, -4.72], [-0.002, 8.885, -4.735], [-3.072, 8.877, -4.735], [1.534, 6.225, -4.721], [-1.542, 6.224, -4.73], [3.076, 3.552, -4.715], [-0.001, 3.554, -4.715], [-1.538, 11.543, -2.832], [1.538, 0.888, -2.832], [0.0, 8.879, -2.832], [-3.076, 8.879, -2.832], [1.538, 6.215, -2.832], [-1.538, 6.215, -2.832], [3.076, 3.552, -2.832], [0.0, 3.552, -2.832], [0.0, 10.655, -2.209], [-3.076, 10.655, -2.209], [-3.076, 5.327, -2.209], [-1.538, 7.991, -2.209], [-1.538, 2.664, -2.209], [0.0, 5.327, -2.209], [0.0, 0.0, -2.209], [1.538, 2.664, -2.209], [0.0, 10.655, -0.315], [-3.076, 10.655, -0.315], [-3.076, 5.327, -0.315], [-1.538, 7.991, -0.315], [-1.538, 2.664, -0.315], [0.0, 5.327, -0.315], [0.0, 0.0, -0.315], [1.538, 2.664, -0.315], [-1.538, 11.543, 0.315], [1.538, 0.888, 0.315], [0.0, 8.879, 0.315], [-3.076, 8.879, 0.315], [1.538, 6.215, 0.315], [-1.538, 6.215, 0.315], [3.076, 3.552, 0.315], [0.0, 3.552, 0.315], [-1.538, 11.543, 2.203], [1.538, 0.888, 2.203], [0.0, 8.879, 2.203], [-3.076, 8.879, 2.203], [1.538, 6.215, 2.203], [-1.538, 6.215, 2.203], [3.076, 3.552, 2.203], [0.0, 3.552, 2.203], [-3.076, 12.431, 2.826], [0.0, 1.776, 2.826], [-1.538, 9.767, 2.826], [-4.614, 9.767, 2.826], [0.0, 7.103, 2.826], [-3.076, 7.103, 2.826], [1.538, 4.44, 2.826], [-1.538, 4.44, 2.826], [-3.077, 12.432, 4.724], [0.001, 1.774, 4.724], [-1.541, 9.767, 4.723], [-4.615, 9.767, 4.727], [0.002, 7.102, 4.721], [-3.077, 7.107, 4.722], [1.537, 4.439, 4.725], [-1.538, 4.437, 4.721], [-1.543, 11.542, 5.356], [1.54, 0.888, 5.359], [-0.002, 8.88, 5.346], [-3.077, 8.882, 5.362], [1.541, 6.214, 5.356], [-1.539, 6.215, 5.341], [3.076, 3.553, 5.356], [-0.002, 3.547, 5.354], [-1.54, 6.212, 7.225], [-0.004, 8.879, 7.233], [-1.546, 11.536, 7.247], [-0.008, 3.544, 7.247], [3.079, 3.558, 7.248], [1.55, 0.889, 7.253], [1.542, 6.21, 7.25], [-3.079, 8.882, 7.26], [-0.005, 5.321, 7.842], [-3.08, 5.334, 7.851], [-1.534, 7.981, 7.854], [-6.142, 10.654, 7.85], [-0.011, 10.656, 7.865], [1.545, 2.67, 7.862], [-1.538, 2.651, 7.9], [-3.08, 10.658, 7.909], [-0.003, 5.314, 9.731], [-3.082, 5.337, 9.744], [-1.538, 13.295, 9.734], [-1.528, 7.973, 9.747], [-0.014, 10.661, 9.764], [1.508, 2.688, 9.76], [3.073, 5.308, 9.834], [-3.098, 10.652, 9.846], [1.512, 6.23, 10.325], [-3.067, 8.84, 10.349], [-0.012, 8.882, 10.355], [-1.537, 6.194, 10.357], [-0.015, 3.569, 10.381], [-1.546, 11.545, 10.421], [1.496, 0.928, 10.438], [3.1, 3.491, 10.453], [2.408, 2.076, 12.164], [0.066, 0.79, 12.192], [1.303, 6.537, 12.26], [-2.829, 8.373, 12.262], [-1.285, 5.68, 12.283], [-0.245, 9.222, 12.301], [0.091, 3.434, 12.532], [-1.497, 11.498, 12.657], [2.507, 4.509, 13.175], [-3.95, 10.367, 13.237], [-1.891, 4.204, 14.36], [0.363, 5.504, 14.368], [-1.8, 9.363, 14.387], [-4.15, 8.005, 14.393], [1.127, 1.651, 14.412], [3.622, 2.646, 14.428], [0.456, 8.072, 14.445], [-1.888, 6.803, 14.472], [-3.858, 10.237, 15.883], [-1.521, 11.515, 15.946], [0.093, 3.385, 15.955], [2.433, 4.665, 15.874], [-1.158, 5.562, 16.672], [1.17, 6.858, 16.681], [-2.59, 8.039, 16.691], [-0.257, 9.324, 16.67], [0.059, 0.791, 16.701], [2.37, 2.123, 16.698], [-3.021, 6.11, 18.486], [-0.713, 7.445, 18.486], [0.506, 2.692, 18.517], [2.822, 4.006, 18.521], [-4.232, 10.898, 18.524], [-1.913, 12.21, 18.519], [-0.775, 4.89, 19.297], [1.532, 6.22, 19.307], [-2.957, 8.67, 19.308], [-0.649, 10.0, 19.297], [-1.044, 2.692, 20.765], [1.262, 4.024, 20.765], [1.21, 1.452, 20.775], [3.517, 2.783, 20.773], [-1.862, 6.784, 20.76], [0.444, 8.116, 20.76], [-4.994, 9.531, 20.767], [-2.687, 10.863, 20.766], [-0.77, 4.892, 22.212], [1.536, 6.224, 22.219], [-2.954, 8.669, 22.229], [-0.647, 10.002, 22.222], [-4.219, 10.885, 23.019], [-1.92, 12.229, 23.019], [0.518, 2.676, 23.022], [2.818, 4.02, 23.021], [-3.015, 6.108, 23.032], [-0.71, 7.443, 23.032], [0.066, 0.79, 24.859], [2.375, 2.12, 24.857], [-2.563, 7.998, 24.849], [-0.268, 9.348, 24.844], [-1.145, 5.54, 24.846], [1.152, 6.89, 24.849], [-3.848, 10.216, 25.614], [-1.562, 11.585, 25.68], [0.144, 3.3, 25.684], [2.429, 4.667, 25.617]]}, "structure_relaxed_in_r2scan": {"lattice_angstrom": [[4.614, 2.664, 0.0], [-6.152, 10.655, 0.0], [-0.902, 4.732, 41.988]], "species": ["Ga", "Ga", "Ga", "Ga", "V", "V", "V", "V", "Ga", "Ga", "Ga", "Ga", "Ga", "Ga", "Ga", "Ga", "V", "V", "Si", "Si", "Si", "Si", "Si", "Si", "Si", "Si", "C", "C", "C", "C", "C", "C", "C", "C", "Si", "Si", "Si", "Si", "Si", "Si", "Si", "Si", "C", "C", "C", "C", "C", "C", "C", "C", "Si", "Si", "Si", "Si", "Si", "Si", "Si", "Si", "C", "C", "C", "C", "C", "C", "C", "C", "Si", "Si", "Si", "Si", "Si", "Si", "Si", "Si", "C", "C", "C", "C", "C", "C", "C", "C", "Si", "Si", "Si", "Si", "Si", "Si", "Si", "Si", "C", "C", "C", "C", "C", "C", "C", "C", "Si", "Si", "Si", "Si", "Si", "Si", "Si", "Si", "C", "C", "C", "C", "C", "C", "C", "C", "Si", "Si", "Si", "Si", "Si", "Si", "Si", "Si", "C", "C", "C", "C", "C", "C", "C", "C", "Si", "Si", "Si", "Si", "Si", "Si", "Si", "Si", "C", "C", "C", "C", "C", "C", "C", "C", "Si", "Si", "Si", "Si", "Si", "Si", "Si", "Si", "C", "C", "C", "C", "C", "C", "C", "C", "V", "V", "Ga", "Ga", "Ga", "Ga", "Ga", "Ga", "Ga", "Ga", "V", "V", "V", "V", "Ga", "Ga", "Ga", "Ga", "Ga", "Ga", "Ga", "Ga", "Ga", "Ga", "Ga", "Ga", "V", "V", "V", "V", "Ga", "Ga", "Ga", "Ga", "Ga", "Ga", "Ga", "Ga", "V", "V", "Ga", "Ga", "Ga", "Ga", "V", "V", "Ga", "Ga", "Ga", "Ga", "Ga", "Ga", "Ga", "Ga", "V", "V", "V", "V", "Ga", "Ga", "Ga", "Ga", "Ga", "Ga", "Ga", "Ga"], "cartesian_positions_angstrom": [[1.305, 3.401, -14.854], [-0.97, 2.014, -14.85], [-3.972, 7.276, -14.86], [-1.793, 8.84, -14.855], [1.371, 5.992, -14.918], [-4.84, 11.435, -14.919], [-0.97, 4.631, -14.924], [-2.586, 12.743, -14.924], [-0.72, 6.9, -13.491], [-5.109, 9.173, -13.479], [-2.91, 5.404, -13.093], [-2.883, 10.685, -13.056], [-1.669, 3.177, -12.724], [1.969, 2.208, -12.715], [0.474, 4.805, -12.719], [-0.182, 0.62, -12.725], [-2.846, 8.104, -12.647], [-0.498, 9.381, -12.634], [-3.064, 5.328, -10.437], [-3.074, 10.67, -10.437], [0.0, 10.638, -10.451], [-1.554, 7.997, -10.446], [0.044, 5.307, -10.39], [0.007, 0.044, -10.385], [-1.526, 2.687, -10.351], [1.566, 2.655, -10.35], [0.006, 8.862, -9.786], [-3.088, 8.894, -9.786], [-1.522, 6.208, -9.816], [-1.534, 11.557, -9.816], [1.545, 6.23, -9.744], [-4.599, 11.539, -9.734], [3.079, 3.575, -9.733], [0.025, 3.541, -9.733], [-0.003, 8.87, -7.89], [-3.085, 8.883, -7.891], [-1.535, 6.214, -7.901], [-1.536, 11.545, -7.901], [1.536, 6.226, -7.86], [-4.606, 11.536, -7.856], [3.077, 3.56, -7.849], [0.009, 3.547, -7.85], [-1.539, 9.766, -7.272], [-3.076, 7.102, -7.275], [-0.007, 7.104, -7.251], [-4.617, 9.76, -7.25], [-1.534, 4.445, -7.251], [-3.068, 12.43, -7.249], [1.54, 4.448, -7.236], [0.008, 1.773, -7.232], [-3.07, 12.43, -5.353], [0.004, 1.775, -5.344], [-1.538, 9.766, -5.364], [-4.616, 9.763, -5.356], [-0.004, 7.104, -5.356], [-3.076, 7.104, -5.365], [1.539, 4.444, -5.345], [-1.536, 4.443, -5.354], [-1.536, 11.539, -4.723], [1.542, 0.886, -4.721], [0.001, 8.88, -4.729], [-3.075, 8.879, -4.729], [1.538, 6.221, -4.721], [-1.54, 6.217, -4.724], [3.077, 3.551, -4.719], [0.001, 3.553, -4.719], [-1.538, 11.543, -2.832], [1.538, 0.888, -2.832], [0.0, 8.879, -2.832], [-3.076, 8.879, -2.832], [1.538, 6.215, -2.832], [-1.538, 6.215, -2.832], [3.076, 3.552, -2.832], [0.0, 3.552, -2.832], [0.0, 10.655, -2.209], [-3.076, 10.655, -2.209], [-3.076, 5.327, -2.209], [-1.538, 7.991, -2.209], [-1.538, 2.664, -2.209], [0.0, 5.327, -2.209], [0.0, 0.0, -2.209], [1.538, 2.664, -2.209], [0.0, 10.655, -0.315], [-3.076, 10.655, -0.315], [-3.076, 5.327, -0.315], [-1.538, 7.991, -0.315], [-1.538, 2.664, -0.315], [0.0, 5.327, -0.315], [0.0, 0.0, -0.315], [1.538, 2.664, -0.315], [-1.538, 11.543, 0.315], [1.538, 0.888, 0.315], [0.0, 8.879, 0.315], [-3.076, 8.879, 0.315], [1.538, 6.215, 0.315], [-1.538, 6.215, 0.315], [3.076, 3.552, 0.315], [0.0, 3.552, 0.315], [-1.538, 11.543, 2.203], [1.538, 0.888, 2.203], [0.0, 8.879, 2.203], [-3.076, 8.879, 2.203], [1.538, 6.215, 2.203], [-1.538, 6.215, 2.203], [3.076, 3.552, 2.203], [0.0, 3.552, 2.203], [-3.076, 12.431, 2.826], [0.0, 1.776, 2.826], [-1.538, 9.767, 2.826], [-4.614, 9.767, 2.826], [0.0, 7.103, 2.826], [-3.076, 7.103, 2.826], [1.538, 4.44, 2.826], [-1.538, 4.44, 2.826], [-3.074, 12.431, 4.723], [0.004, 1.775, 4.723], [-1.538, 9.768, 4.722], [-4.611, 9.767, 4.726], [0.004, 7.103, 4.72], [-3.075, 7.106, 4.721], [1.539, 4.439, 4.724], [-1.536, 4.438, 4.719], [-1.539, 11.543, 5.356], [1.543, 0.888, 5.358], [0.0, 8.881, 5.347], [-3.074, 8.882, 5.362], [1.544, 6.214, 5.354], [-1.536, 6.215, 5.341], [3.081, 3.552, 5.355], [-0.0, 3.548, 5.354], [-1.537, 6.214, 7.224], [0.001, 8.88, 7.233], [-1.54, 11.537, 7.248], [-0.004, 3.549, 7.246], [3.084, 3.559, 7.246], [1.555, 0.89, 7.251], [1.544, 6.212, 7.248], [-3.076, 8.883, 7.258], [-0.002, 5.326, 7.842], [-3.075, 5.335, 7.848], [-1.53, 7.982, 7.851], [-6.135, 10.654, 7.857], [-0.006, 10.656, 7.862], [1.548, 2.673, 7.862], [-1.534, 2.654, 7.895], [-3.075, 10.66, 7.911], [-0.001, 5.321, 9.731], [-3.076, 5.333, 9.74], [-1.537, 13.297, 9.735], [-1.53, 7.978, 9.742], [-0.005, 10.658, 9.76], [1.514, 2.693, 9.751], [3.074, 5.309, 9.829], [-3.091, 10.657, 9.847], [1.518, 6.227, 10.329], [-3.068, 8.85, 10.349], [-0.007, 8.88, 10.349], [-1.535, 6.198, 10.363], [-0.011, 3.572, 10.386], [-1.534, 11.548, 10.428], [1.501, 0.942, 10.457], [3.11, 3.493, 10.456], [2.341, 2.074, 12.167], [0.037, 0.78, 12.181], [1.301, 6.539, 12.269], [-2.837, 8.386, 12.266], [-1.289, 5.696, 12.292], [-0.232, 9.203, 12.301], [0.067, 3.44, 12.507], [-1.505, 11.483, 12.602], [2.491, 4.515, 13.171], [-3.97, 10.373, 13.237], [-1.887, 4.216, 14.38], [0.325, 5.491, 14.38], [-1.803, 9.385, 14.391], [-4.194, 8.006, 14.391], [1.084, 1.634, 14.433], [3.581, 2.626, 14.442], [0.442, 8.06, 14.443], [-1.918, 6.822, 14.474], [-3.882, 10.232, 15.929], [-1.54, 11.501, 16.012], [0.067, 3.388, 16.003], [2.409, 4.662, 15.914], [-1.191, 5.569, 16.682], [1.16, 6.826, 16.695], [-2.633, 8.069, 16.707], [-0.275, 9.31, 16.677], [0.032, 0.786, 16.722], [2.344, 2.124, 16.723], [-3.038, 6.112, 18.492], [-0.731, 7.444, 18.492], [0.468, 2.7, 18.525], [2.781, 4.023, 18.521], [-4.248, 10.87, 18.522], [-1.934, 12.188, 18.527], [-0.786, 4.877, 19.267], [1.521, 6.21, 19.274], [-2.982, 8.681, 19.28], [-0.676, 10.015, 19.264], [-1.072, 2.708, 20.796], [1.237, 4.045, 20.795], [1.193, 1.454, 20.759], [3.5, 2.783, 20.758], [-1.883, 6.776, 20.76], [0.421, 8.113, 20.758], [-4.998, 9.517, 20.797], [-2.697, 10.849, 20.798], [-0.794, 4.893, 22.239], [1.511, 6.227, 22.245], [-2.971, 8.663, 22.248], [-0.664, 9.996, 22.238], [-4.247, 10.877, 23.014], [-1.945, 12.218, 23.017], [0.489, 2.674, 23.018], [2.791, 4.014, 23.012], [-3.035, 6.112, 23.05], [-0.73, 7.446, 23.05], [0.045, 0.783, 24.83], [2.347, 2.125, 24.831], [-2.58, 7.977, 24.864], [-0.302, 9.36, 24.852], [-1.164, 5.525, 24.854], [1.114, 6.906, 24.861], [-3.856, 10.202, 25.576], [-1.585, 11.584, 25.656], [0.12, 3.303, 25.657], [2.401, 4.69, 25.574]]}}, {"contact_face": "(100)", "contact_strains_percent": [3.6, 0.3], "area_angstrom2": 49.2, "formula": "C54Ga46Si54V16", "electron_barrier_eV": 2.02, "hole_barrier_eV": 1.12, "interface_energy_J_per_m2": 1.74, "rough_electron_barrier_at_the_opposite_face_eV": 1.44, "k_mesh": [6, 4, 1], "largest_force_eV_per_angstrom": 0.051, "relaxation_settled": true, "thickest_mixed_layer_angstrom": 0.0, "contact_atoms": 62, "contact_atoms_over_3.6_angstrom_from_the_semiconductors": 50, "structure_from_the_learned_potential": {"lattice_angstrom": [[4.614, 2.664, 0.0], [-4.614, 7.991, 0.0], [-1.71, 1.017, 42.959]], "species": ["Ga", "Ga", "Ga", "Ga", "V", "V", "Ga", "Ga", "Ga", "Ga", "Ga", "Ga", "Si", "Si", "Si", "Si", "Si", "Si", "C", "C", "C", "C", "C", "C", "Si", "Si", "Si", "Si", "Si", "Si", "C", "C", "C", "C", "C", "C", "Si", "Si", "Si", "Si", "Si", "Si", "C", "C", "C", "C", "C", "C", "Si", "Si", "Si", "Si", "Si", "Si", "C", "C", "C", "C", "C", "C", "Si", "Si", "Si", "Si", "Si", "Si", "C", "C", "C", "C", "C", "C", "Si", "Si", "Si", "Si", "Si", "Si", "C", "C", "C", "C", "C", "C", "Si", "Si", "Si", "Si", "Si", "Si", "C", "C", "C", "C", "C", "C", "Si", "Si", "Si", "Si", "Si", "Si", "C", "C", "C", "C", "C", "C", "Si", "Si", "Si", "Si", "Si", "Si", "C", "C", "C", "C", "C", "C", "Ga", "Ga", "Ga", "Ga", "Ga", "Ga", "V", "V", "Ga", "Ga", "Ga", "Ga", "V", "V", "Ga", "Ga", "Ga", "Ga", "Ga", "Ga", "V", "V", "Ga", "Ga", "Ga", "Ga", "V", "V", "Ga", "Ga", "Ga", "Ga", "Ga", "Ga", "V", "V", "Ga", "Ga", "Ga", "Ga", "V", "V", "Ga", "Ga", "Ga", "Ga", "Ga", "Ga", "V", "V"], "cartesian_positions_angstrom": [[-1.397, 2.558, -15.413], [0.888, 3.93, -15.214], [-1.382, 7.867, -14.847], [-3.72, 6.589, -14.771], [0.868, 1.33, -14.597], [3.169, 2.647, -14.597], [-0.097, 5.617, -13.107], [-2.703, 4.794, -13.053], [-1.144, 2.185, -12.833], [1.423, 3.071, -12.706], [-1.915, 8.842, -12.624], [-4.438, 7.896, -12.617], [1.548, 7.972, -10.497], [-0.008, 5.346, -10.495], [-1.51, 2.637, -10.4], [-1.555, 8.047, -10.365], [1.536, 2.685, -10.328], [-4.582, 7.979, -10.281], [-1.548, 6.234, -9.847], [1.544, 6.196, -9.843], [-0.02, 3.586, -9.777], [0.026, 8.847, -9.756], [3.091, 3.546, -9.719], [1.535, 0.916, -9.679], [-1.546, 6.217, -7.912], [1.532, 6.208, -7.914], [-0.01, 3.567, -7.877], [0.014, 8.865, -7.863], [3.082, 3.557, -7.836], [1.544, 0.902, -7.817], [-1.556, 4.447, -7.279], [-0.004, 7.086, -7.274], [1.532, 4.444, -7.259], [-3.071, 7.102, -7.25], [-1.519, 9.768, -7.232], [-0.0, 1.796, -7.232], [-1.529, 9.768, -5.34], [-0.001, 1.786, -5.341], [0.0, 7.096, -5.363], [-3.071, 7.1, -5.35], [1.535, 4.445, -5.355], [-1.544, 4.444, -5.366], [0.005, 8.873, -4.724], [1.539, 0.889, -4.722], [1.538, 6.217, -4.728], [-1.536, 6.214, -4.726], [3.075, 3.555, -4.721], [-0.004, 3.561, -4.725], [0.0, 8.879, -2.832], [1.538, 0.888, -2.832], [1.538, 6.215, -2.832], [-1.538, 6.215, -2.832], [3.076, 3.552, -2.832], [0.0, 3.552, -2.832], [-3.076, 5.327, -2.209], [-1.538, 7.991, -2.209], [-1.538, 2.664, -2.209], [0.0, 5.327, -2.209], [0.0, 0.0, -2.209], [1.538, 2.664, -2.209], [-3.076, 5.327, -0.315], [-1.538, 7.991, -0.315], [-1.538, 2.664, -0.315], [0.0, 5.327, -0.315], [0.0, 0.0, -0.315], [1.538, 2.664, -0.315], [0.0, 8.879, 0.315], [1.538, 0.888, 0.315], [1.538, 6.215, 0.315], [-1.538, 6.215, 0.315], [3.076, 3.552, 0.315], [0.0, 3.552, 0.315], [0.0, 8.879, 2.203], [1.538, 0.888, 2.203], [1.538, 6.215, 2.203], [-1.538, 6.215, 2.203], [3.076, 3.552, 2.203], [0.0, 3.552, 2.203], [-1.538, 9.767, 2.826], [0.0, 1.776, 2.826], [0.0, 7.103, 2.826], [-3.076, 7.103, 2.826], [1.538, 4.44, 2.826], [-1.538, 4.44, 2.826], [-1.542, 9.765, 4.729], [-0.003, 1.772, 4.728], [0.004, 7.106, 4.722], [-3.079, 7.108, 4.726], [1.542, 4.434, 4.724], [-1.534, 4.441, 4.721], [-0.004, 8.883, 5.355], [1.53, 0.89, 5.369], [1.544, 6.21, 5.339], [-1.537, 6.223, 5.344], [3.077, 3.544, 5.368], [0.003, 3.547, 5.35], [1.547, 6.198, 7.223], [-1.542, 6.226, 7.233], [0.005, 3.541, 7.242], [-0.01, 8.886, 7.25], [3.084, 3.536, 7.272], [1.527, 0.894, 7.273], [1.532, 7.979, 7.809], [-0.003, 5.322, 7.822], [-1.525, 2.648, 7.864], [-1.55, 8.008, 7.879], [1.538, 2.668, 7.909], [-4.607, 7.982, 7.932], [1.546, 7.962, 9.677], [0.002, 5.33, 9.704], [-1.522, 2.64, 9.77], [-1.558, 8.021, 9.791], [1.538, 2.682, 9.832], [-4.603, 7.975, 9.878], [-1.555, 6.222, 10.232], [1.546, 6.191, 10.285], [-0.019, 3.582, 10.372], [0.027, 8.823, 10.385], [3.085, 3.541, 10.458], [1.524, 0.918, 10.49], [-1.592, 6.196, 12.16], [0.346, 8.146, 12.23], [1.685, 5.918, 12.276], [-0.151, 3.824, 12.428], [1.24, 1.396, 12.518], [3.079, 3.544, 12.559], [-0.083, 6.388, 14.119], [-2.445, 5.015, 14.13], [-2.422, 7.721, 14.314], [-0.159, 9.138, 14.43], [2.162, 5.099, 14.848], [-0.178, 3.825, 15.051], [-0.13, 1.05, 15.036], [2.198, 2.399, 15.036], [-1.44, 6.021, 16.356], [0.838, 7.401, 16.358], [-2.792, 8.372, 16.817], [-0.495, 9.721, 16.878], [0.509, 2.647, 17.322], [2.818, 3.974, 17.313], [-3.12, 6.277, 18.456], [-0.828, 7.598, 18.454], [-0.76, 4.841, 18.666], [1.543, 6.18, 18.657], [-3.073, 8.854, 19.422], [-0.767, 10.188, 19.444], [-0.818, 2.267, 19.626], [1.489, 3.598, 19.627], [-1.798, 6.643, 20.726], [0.506, 7.98, 20.724], [-0.477, 4.35, 21.25], [1.828, 5.686, 21.245], [0.847, 2.062, 21.782], [3.152, 3.398, 21.782], [-2.448, 5.095, 22.879], [-0.142, 6.426, 22.877], [-2.488, 7.842, 23.068], [-0.184, 9.178, 23.071], [-0.185, 3.854, 23.841], [2.119, 5.19, 23.83], [-0.147, 1.098, 24.046], [2.171, 2.436, 24.047], [-1.464, 6.069, 25.19], [0.848, 7.391, 25.183], [-2.771, 8.332, 25.638], [-0.467, 9.667, 25.668], [0.51, 2.652, 26.151], [2.797, 4.019, 26.147], [-3.145, 6.308, 27.407], [-0.849, 7.623, 27.406]]}, "structure_relaxed_in_r2scan": {"lattice_angstrom": [[4.614, 2.664, 0.0], [-4.614, 7.991, 0.0], [-1.702, 1.014, 42.882]], "species": ["Ga", "Ga", "Ga", "Ga", "V", "V", "Ga", "Ga", "Ga", "Ga", "Ga", "Ga", "Si", "Si", "Si", "Si", "Si", "Si", "C", "C", "C", "C", "C", "C", "Si", "Si", "Si", "Si", "Si", "Si", "C", "C", "C", "C", "C", "C", "Si", "Si", "Si", "Si", "Si", "Si", "C", "C", "C", "C", "C", "C", "Si", "Si", "Si", "Si", "Si", "Si", "C", "C", "C", "C", "C", "C", "Si", "Si", "Si", "Si", "Si", "Si", "C", "C", "C", "C", "C", "C", "Si", "Si", "Si", "Si", "Si", "Si", "C", "C", "C", "C", "C", "C", "Si", "Si", "Si", "Si", "Si", "Si", "C", "C", "C", "C", "C", "C", "Si", "Si", "Si", "Si", "Si", "Si", "C", "C", "C", "C", "C", "C", "Si", "Si", "Si", "Si", "Si", "Si", "C", "C", "C", "C", "C", "C", "Ga", "Ga", "Ga", "Ga", "Ga", "Ga", "V", "V", "Ga", "Ga", "Ga", "Ga", "V", "V", "Ga", "Ga", "Ga", "Ga", "Ga", "Ga", "V", "V", "Ga", "Ga", "Ga", "Ga", "V", "V", "Ga", "Ga", "Ga", "Ga", "Ga", "Ga", "V", "V", "Ga", "Ga", "Ga", "Ga", "V", "V", "Ga", "Ga", "Ga", "Ga", "Ga", "Ga", "V", "V"], "cartesian_positions_angstrom": [[-1.429, 2.609, -15.346], [0.874, 3.945, -15.2], [-1.391, 7.875, -14.831], [-3.731, 6.599, -14.741], [0.832, 1.37, -14.595], [3.139, 2.717, -14.592], [-0.119, 5.595, -13.104], [-2.777, 4.866, -13.05], [-1.115, 2.072, -12.797], [1.403, 3.037, -12.69], [-1.912, 8.82, -12.641], [-4.396, 7.796, -12.63], [1.55, 7.967, -10.494], [-0.008, 5.342, -10.491], [-1.505, 2.626, -10.408], [-1.556, 8.045, -10.377], [1.538, 2.688, -10.332], [-4.583, 7.972, -10.302], [-1.548, 6.233, -9.847], [1.55, 6.193, -9.84], [-0.016, 3.583, -9.771], [0.026, 8.843, -9.757], [3.093, 3.538, -9.715], [1.534, 0.912, -9.687], [-1.545, 6.218, -7.912], [1.538, 6.205, -7.913], [-0.01, 3.567, -7.876], [0.013, 8.859, -7.867], [3.083, 3.55, -7.84], [1.539, 0.899, -7.826], [-1.552, 4.447, -7.273], [0.0, 7.083, -7.27], [1.536, 4.442, -7.254], [-3.071, 7.1, -7.249], [-1.521, 9.761, -7.231], [-0.002, 1.793, -7.231], [-1.53, 9.765, -5.342], [-0.001, 1.784, -5.343], [0.0, 7.094, -5.363], [-3.072, 7.099, -5.352], [1.536, 4.443, -5.355], [-1.545, 4.443, -5.364], [0.004, 8.872, -4.724], [1.538, 0.888, -4.722], [1.538, 6.216, -4.727], [-1.536, 6.214, -4.726], [3.075, 3.553, -4.721], [-0.004, 3.559, -4.724], [0.0, 8.879, -2.832], [1.538, 0.888, -2.832], [1.538, 6.215, -2.832], [-1.538, 6.215, -2.832], [3.076, 3.552, -2.832], [0.0, 3.552, -2.832], [-3.076, 5.327, -2.209], [-1.538, 7.991, -2.209], [-1.538, 2.664, -2.209], [0.0, 5.327, -2.209], [0.0, 0.0, -2.209], [1.538, 2.664, -2.209], [-3.076, 5.327, -0.315], [-1.538, 7.991, -0.315], [-1.538, 2.664, -0.315], [0.0, 5.327, -0.315], [0.0, 0.0, -0.315], [1.538, 2.664, -0.315], [0.0, 8.879, 0.315], [1.538, 0.888, 0.315], [1.538, 6.215, 0.315], [-1.538, 6.215, 0.315], [3.076, 3.552, 0.315], [0.0, 3.552, 0.315], [0.0, 8.879, 2.203], [1.538, 0.888, 2.203], [1.538, 6.215, 2.203], [-1.538, 6.215, 2.203], [3.076, 3.552, 2.203], [0.0, 3.552, 2.203], [-1.538, 9.767, 2.826], [0.0, 1.776, 2.826], [0.0, 7.103, 2.826], [-3.076, 7.103, 2.826], [1.538, 4.44, 2.826], [-1.538, 4.44, 2.826], [-1.542, 9.765, 4.728], [-0.002, 1.771, 4.728], [0.004, 7.106, 4.723], [-3.078, 7.108, 4.726], [1.543, 4.432, 4.725], [-1.532, 4.44, 4.723], [-0.003, 8.884, 5.355], [1.532, 0.89, 5.369], [1.545, 6.209, 5.34], [-1.536, 6.222, 5.344], [3.078, 3.542, 5.37], [0.005, 3.545, 5.353], [1.549, 6.199, 7.225], [-1.54, 6.226, 7.231], [0.008, 3.541, 7.246], [-0.006, 8.887, 7.25], [3.086, 3.537, 7.276], [1.53, 0.896, 7.273], [1.536, 7.98, 7.809], [-0.0, 5.321, 7.826], [-1.521, 2.648, 7.871], [-1.548, 8.01, 7.875], [1.541, 2.669, 7.916], [-4.603, 7.985, 7.931], [1.55, 7.967, 9.675], [0.007, 5.331, 9.708], [-1.517, 2.64, 9.779], [-1.553, 8.02, 9.786], [1.539, 2.68, 9.847], [-4.597, 7.982, 9.877], [-1.55, 6.223, 10.238], [1.55, 6.196, 10.282], [-0.016, 3.584, 10.402], [0.032, 8.829, 10.379], [3.088, 3.539, 10.478], [1.532, 0.916, 10.509], [-1.6, 6.231, 12.154], [0.347, 8.18, 12.219], [1.661, 5.962, 12.248], [-0.217, 3.892, 12.433], [1.259, 1.372, 12.545], [3.116, 3.488, 12.566], [-0.067, 6.347, 14.104], [-2.429, 4.987, 14.115], [-2.415, 7.7, 14.291], [-0.162, 9.13, 14.394], [2.171, 5.084, 14.768], [-0.172, 3.814, 15.053], [-0.137, 1.09, 14.929], [2.177, 2.426, 14.931], [-1.446, 6.022, 16.345], [0.823, 7.412, 16.331], [-2.814, 8.393, 16.76], [-0.502, 9.715, 16.813], [0.486, 2.68, 17.286], [2.816, 3.97, 17.276], [-3.129, 6.296, 18.416], [-0.84, 7.615, 18.414], [-0.76, 4.838, 18.623], [1.531, 6.198, 18.653], [-3.086, 8.867, 19.354], [-0.773, 10.188, 19.38], [-0.817, 2.24, 19.592], [1.519, 3.584, 19.596], [-1.796, 6.63, 20.678], [0.498, 7.984, 20.686], [-0.479, 4.352, 21.196], [1.821, 5.693, 21.212], [0.843, 2.063, 21.733], [3.147, 3.398, 21.738], [-2.443, 5.116, 22.85], [-0.161, 6.436, 22.848], [-2.491, 7.842, 23.044], [-0.18, 9.166, 23.046], [-0.183, 3.84, 23.764], [2.112, 5.196, 23.776], [-0.152, 1.102, 23.994], [2.171, 2.446, 23.998], [-1.48, 6.084, 25.151], [0.84, 7.395, 25.146], [-2.787, 8.351, 25.608], [-0.479, 9.677, 25.634], [0.516, 2.642, 26.099], [2.794, 4.018, 26.087], [-3.133, 6.283, 27.375], [-0.828, 7.614, 27.368]]}}], "notes_on_the_results": {"notes": ["the search could add or remove atoms at the chemical potentials given, as if from a reservoir, and the interface energy includes what that gained; had the two crystals been their only source, with pure elements left over, the same cells would give 1.81 J/m², or less if those elements reacted in turn"]}, "run_times": ["structure search with the learned potential PET-MAD, 2 runs (170 to 228 atoms): 1,170 to 1,215 s each on 16 vCPUs (AMD EPYC).", "r²SCAN relaxation in our DFT code, 2 runs (170 to 228 atoms): 233 to 959 s each on 16 vCPUs (AMD EPYC).", "r²SCAN single point in our DFT code (228 atoms): 2,182 s on 16 vCPUs (Intel Xeon).", "r²SCAN single point in our DFT code (170 atoms): 213 s on 16 vCPUs (AMD EPYC)."]}